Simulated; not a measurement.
{"formula": "Mg2PN3", "space_group": "Cmc2_1", "property": "core-level binding energy in X-ray photoemission", "of": {"line": "P 2p3/2"}, "method": {"name": "HSE06 without the valence electrons' spin–orbit coupling, with a core electron taken out of one atom in a supercell of 72 atoms, and the valence electrons relaxed (ΔSCF)", "program": "dft", "known_error": "In our tests without moments, this calculation in HSE06 missed 25 measured lines of B to Ti by 0.45 eV on average, mostly on the low side."}, "notes": ["The hole leaves the supercell charged. The DFT code adds 0.56 eV for its periodic images, with the electrons' permittivity of 3.9 to 4.0 that it gives in r²SCAN.", "Counted from the valence band's top, an energy tells as much of that top as of the atom's charge, and a spectrum that is counted from the Fermi level would lie higher.", "The energies are the calculation's own, with no measured line to set their scale. In the supercell, the DFT code's search for a lower state of the electrons was off. Satellites, vibrations and surfaces are left out.", "The remaining notes are on the crystal's structure and ground state.", "The gap in r²SCAN is typically 20 to 30% too narrow, by our tests."], "structure": {"cell": {"a": 9.723, "b": 5.653, "c": 4.708}, "sites": [["Mg", "8b", 0.1633, 0.1662, 0], ["P", "4a", 0, 0.338, 0.478], ["N", "4a", 0, 0.3901, 0.1236], ["N", "8b", 0.1405, 0.1968, 0.5498]], "relaxed_in": "r²SCAN", "starting_structure": "a calculated one from the Materials Project"}, "values": {"binding_energy_from_the_valence_band_top_eV": 130.66, "counted_from": "the valence band's top"}, "ground_state": {"method": "r²SCAN", "program": "dft", "energy_above_hull_meV_per_atom": 0, "magnetic_order": "none"}, "notes_on_the_results": {"notes": ["The same calculation in plain r²SCAN gives 133.07 eV. Part of that difference is the core's own, and alike in all of the element's crystals."]}, "run_times": {"this_property": ["HSE06 single point (12 atoms, 36 k-points): 9 s on 16 vCPUs (AMD EPYC).", "r²SCAN DFPT permittivity and Born charges with their ground state (12 atoms, 72 k-points, further k-points of its own for the field's response): 5 s on 16 vCPUs (AMD EPYC).", "pydefect, image-charge correction: 2 s on 4 vCPUs (Intel Xeon).", "HSE06 ΔSCF core-level binding energy from a ground state and a spin-polarised core-hole run (72 atoms, 6 k-points): 17 min on 16 vCPUs (AMD EPYC).", "r²SCAN single point (12 atoms, 36 k-points): 7 s on 4 vCPUs (AMD EPYC).", "r²SCAN ΔSCF core-level binding energy from a ground state and a spin-polarised core-hole run (72 atoms, 6 k-points): 53 s on 16 vCPUs (AMD EPYC).", "Together these used 4.9 vCPU-hours."]}}